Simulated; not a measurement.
{"formula": "Ce2PdGa10", "space_group": "I4/mmm", "property": "altermagnetism and spin splitting", "method": {"name": "r²SCAN", "program": "dft", "known_error": "Its classing of a given order agreed with a second analysis for all 137 antiferromagnets in our tests, so it is as sure as the calculated order and structure."}, "notes": ["These values belong to the calculated collinear order, which may well not be the real one, and another order would have others.", "The remaining notes are on the crystal's structure and ground state.", "r²SCAN leaves the 4f electron of trivalent Ce at the Fermi level, which can make an insulator a metal. A partly filled 4f shell has several states in r²SCAN, and a calculation can end in one that is up to 0.1 eV per atom above the lowest.", "r²SCAN can give a metal moments that are too large, or that the real one lacks, and can choose the wrong order."], "caution": "The crystal's structure or ground state is in some doubt; see the notes after the results.", "values": {"is_altermagnet": false, "largest_spin_moment_within_a_sphere_μB": 1.03}, "structure": {"cell": {"a": 4.388, "c": 26.006}, "sites": [["Ce", "4e", 0, 0, 0.1443], ["Pd", "2a", 0, 0, 0], ["Ga", "4d", 0, 0.5, 0.25], ["Ga", "4e", 0, 0, 0.3024], ["Ga", "4e", 0, 0, 0.3953], ["Ga", "8g", 0, 0.5, 0.0513]], "relaxed_in": "r²SCAN", "starting_structure": "a calculated one from the Materials Project"}, "ground_state": {"method": "r²SCAN", "program": "dft", "energy_above_hull_meV_per_atom": 0, "magnetic_order": "antiferromagnetic", "kind_of_order_is_decided_in_this_method": false}, "notes_on_the_results": {"notes": ["In the calculated order, spins are parallel out to 6.21 Å, and opposed in all of the Ce–Ce pairs at 6.31 Å and in all at 7.51 Å. The real crystal's pattern can be another.", "It isn't an altermagnet, since an inversion takes one spin's atoms to the other's, which makes the two spins' bands the same at every k-point. None of the orders that were searched is one.", "The remaining notes are on the crystal's structure and ground state.", "The magnetic order is undecided, since the lowest states are too close to rank with confidence.", "A distortion to a lower symmetry strains the crystal by up to 0.7% and shifts atoms by up to 0.02 Å, which is averaged out in the structure that is given."]}}